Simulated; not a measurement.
{"formula": "Zn3Te2Se", "space_group": "Cc", "property": "self-trapping of a carrier as a small polaron", "of": {"carrier": "electron"}, "method": {"name": "r²SCAN+rVV10 supercell at one k-point, searched from several distortions in PBEsol, with the carrier's self-interaction avoided by taking its energy from an orbital of the distorted, neutral cell and its forces from a run with a twentieth of it", "program": "VASP 6.6.1, with our DFT code for the permittivities", "known_error": "In 34 cases in oxides and halides, of which only three were free holes, it agreed with measurement on whether a carrier traps itself."}, "notes": ["A starting distortion around a single atom was calculated for Zn, and for no other element.", "Only a few of the crystal's bonds and sites were distorted, so a trap elsewhere isn't ruled out.", "The values leave out spin–orbit coupling.", "The remaining notes are on the crystal's structure and ground state.", "The gap in r²SCAN+rVV10 is typically 20 to 30% too narrow, by our tests.", "With spin–orbit coupling a gap in r²SCAN+rVV10 is usually too narrow, so it needn't be nearer the real one than the gap without."], "values": {"trapping_energy_eV": 0.0}, "structure": {"cell": {"a": 7.269, "b": 12.589, "c": 7.265, "beta": 109.43}, "sites": [["Zn", "4a", 0, 0.0751, 0], ["Zn", "4a", 0.0044, 0.2396, 0.5187], ["Zn", "4a", 0.0268, 0.4165, 0.0199], ["Te", "4a", 0.3847, 0.0846, 0.1374], ["Te", "4a", 0.3854, 0.253, 0.6371], ["Se", "4a", 0.3853, 0.42, 0.1382]], "relaxed_in": "r²SCAN+rVV10", "starting_structure": "a calculated one from the Alexandria database"}, "ground_state": {"method": "r²SCAN+rVV10", "program": "our DFT code", "energy_above_hull_meV_per_atom": 13, "magnetic_order": "none"}, "notes_on_the_results": {"notes": ["The supercell has 48 atoms, and its images lie 11.1 Å apart. In that cell, at one mean-value k-point, away from Γ, VASP relaxed four starting distortions with PBEsol, in which none bound the electron, and then the likeliest of them with r²SCAN+rVV10. In r²SCAN+rVV10, at that k-point, the undistorted cell's lowest empty orbital is 49% on Zn, 32% on Te and 19% on Se, counting only what lies within spheres about the atoms, which would miss much of it if it is s-like.", "No self-trapped electron was found. From the likeliest starting structure it spread too far to count as localised in both functionals, even when the forces that it exerts on the atoms were artificially increased. So the trapping energy is given as 0. A large polaron, wider than the cell, isn't ruled out."]}, "run_times": {"this_property": ["Our DFT code, r²SCAN single point, 2 runs (12 atoms): 22 s (5×5×5 k-mesh) and 29 s (36 k-points) on 4 vCPUs.", "Our DFT code, r²SCAN single point with band energies, 2 runs (12 atoms, 36 k-points): 11 s (bands at 83 k-points) and 11 s (bands at 19 k-points) on 16 vCPUs (AMD EPYC).", "Our DFT code, r²SCAN DFPT Γ-point phonons, permittivity and Born charges with their ground state (12 atoms, 60 k-points, 5×5×5 k-mesh for the density and further k-points of its own for the field's response): 3.7 min on 16 vCPUs (AMD EPYC).", "pydefect, finite-size charge corrections: 3 s on 4 vCPUs (AMD EPYC)."]}}